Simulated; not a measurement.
{"formula": "Mn2ZnGe", "space_group": "P4/mmm", "property": "magnetocrystalline anisotropy and orbital moments", "method": {"name": "r²SCAN with spin–orbit coupling, in the projected form, by second variation, summed by tetrahedra, without the spins' canting", "program": "dft", "known_error": "On 20 ferromagnetic metals in our tests, given their measured structures and orders, it had the measured easy direction for 16 and the anisotropy constant within a factor of two for 10, but another order can reverse its sign. r²SCAN has no unique form for spins that can tilt. On 60 random magnets with small cells, in the DFT code but with smearing, older PAW data and coarser k-meshes, the spin–orbit part in its multicollinear form, which we trust less, differed from the projected form's by a median of 21%, and had the other sign for 6."}, "notes": ["The anisotropy is for 0 K, and includes the dipolar energy. We haven't tested the orbital moments against measurements.", "The remaining notes are on the crystal's structure and ground state.", "r²SCAN can give a metal moments that are too large, or that the real one lacks, and can choose the wrong order.", "r²SCAN's large moments on Mn made several metals' volumes over 5% too large in our tests."], "caution": "The crystal's structure or ground state is in some doubt; see the notes after the results.", "values": {"anisotropy_constant_MJ_per_m3": -0.61, "anisotropy_energy_meV_per_magnetic_atom": -0.11, "easy_plane_at_right_angles_to": "c", "direction_is_clear_of_the_k_point_error": true, "orbital_moments_μB": {"spins along c": {"Mn": 0.016}, "spins along a": {"Mn": 0.011}}}, "structure": {"cell": {"a": 3.927, "c": 3.647}, "sites": [["Mn", "2e", 0, 0.5, 0.5], ["Zn", "1a", 0, 0, 0], ["Ge", "1c", 0.5, 0.5, 0]], "relaxed_in": "r²SCAN", "starting_structure": "a calculated one from the Alexandria database"}, "ground_state": {"method": "r²SCAN", "program": "dft", "energy_above_hull_meV_per_atom": 34, "magnetic_order": "antiferromagnetic"}, "notes_on_the_results": {"notes": ["In the calculated order, spins are parallel out to 2.78 Å, and opposed in all of the Mn–Mn pairs at 3.65 Å and in none at 3.93 Å. The real crystal's pattern can be another.", "Spin–orbit coupling is added to the collinear state by second variation. In r²SCAN the spin moments within atomic spheres are Mn ±3.52 μB.", "The spins lie in the plane at right angles to c. Along c they cost 0.107 meV per magnetic atom more, so K = −0.61 MJ/m³, to within about 0.01 from the k-points and how they are summed.", "In meV per magnetic atom, the energy along a less that along c is made of +0.101 from spin–orbit coupling in second variation with smearing, +0.000 from removing the smearing and −0.207 from the dipolar fields between the atoms (without a sample's shape). Half the change in each element's spin–orbit energy is Mn +0.107, Zn +0.002, Ge −0.009. That splits what two elements cause together equally between them, and would add up to the first part if second order were exact.", "Orbital moments are means over a site's atoms, projected on orthogonalised (Löwdin) atomic orbitals, in second variation, and positive where parallel to the atom's spin.", "The dipolar part is summed over the spin density of the run without spin–orbit coupling. It leaves out each atom's field on itself, taking an atom to be all the points that lie nearest to it. With touching spheres as the atoms, it would be −0.205 meV per magnetic atom, in place of −0.207.", "In its projected form, r²SCAN sees the spin density only along the direction that is being tested, so a tilt of the spins away from that direction has no exchange field. Symmetry lets the spins cant when they lie along some of these directions. The projected form leaves out the energy of that canting, which can exceed the whole anisotropy, and reverse its sign.", "The finest k-mesh has 3,456 points. The directions' energies are summed on it by tetrahedra, which have no smearing but converge more slowly with the k-mesh. The density, the spin and orbital moments and the elements' shares have a Gaussian smearing of 0.1 eV. The PAW data and the cutoff, of 528 eV, are the defaults of the DFT code.", "The remaining notes are on the crystal's structure and ground state.", "Against the structure on which the magnetic orders were first compared, the lowest one's relaxation strains the crystal by up to 3.6%."]}, "run_times": {"this_property": ["r²SCAN single point (8 atoms, 432 k-points, spin-polarised): 22 s on 4 vCPUs (Intel Xeon).", "NumPy and SciPy, dipolar sum over the spin density: 4 s on 4 vCPUs (Intel Xeon).", "r²SCAN single point with force-theorem magnetic anisotropy, continued from the converged state (8 atoms, 432 k-points, 3,456-point k-mesh for the non-self-consistent bands, spin-polarised): 3.8 min on 4 vCPUs (Intel Xeon).", "Together these used 17 vCPU-minutes."]}}